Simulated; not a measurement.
{"formula": "ZrCoBi", "space_group": "F-43m", "property": "lattice thermal conductivity", "of": {"temperature_K": 600}, "method": {"name": "the phonons' Boltzmann equation with three-phonon, four-phonon and isotope scattering, and wave-like tunnelling between branches, on forces from r²SCAN", "program": "The DFT code, phono3py 4.13 and FourPhonon 1.3, with our own scripts for the force constants", "known_error": "In our test of r²SCAN near 300 K on 44 crystals that are bonded in three dimensions, it lay typically 13% above single crystals' measured values and 50% above polycrystals', and one in ten was off by a factor of 2."}, "notes": ["The crystal is taken as perfectly ordered, and any mixing of its elements on one kind of site, as in a solid solution, would usually lower the conductivity, and greatly if their masses differ widely.", "The conductivity is a mean over directions, for the perfect lattice as it is at 0 K, whether or not that survives to this temperature.", "The force constants were fitted to the forces in 78 randomly displaced supercells, with Born charges found by perturbation theory with r²SCAN.", "The strongest bonds set the cubic forces' share, which says little of a loosely held atom.", "The carriers' medians are weighted by the heat that each mode carries, and that of the free path needn't be the product of the other two. These medians follow whichever modes still carry the heat, so more scattering can raise them.", "Branches are counted from the lowest at each wavevector.", "The phonons' mesh has 4,913 wavevectors, and a listed mode's share of the heat is that of all its equivalent wavevectors together. The modes nearest Γ also stand for the longer waves that the mesh misses, so their shares, and those of the lowest frequencies, depend on the mesh.", "Tunnelling between branches is in the conductivity, and is left out of the shares of the heat and of the medians.", "The grains' walls are taken to scatter every phonon.", "Wavevectors q are in the reciprocal axes of the conventional cell.", "The vibrations are calculated without spin–orbit coupling, which can shift them with such heavy atoms."], "caution": "The crystal's structure or ground state is in some doubt; see the notes after the results.", "values": {"conductivity_W_per_m_K": 8.2, "isotopically_pure_conductivity_W_per_m_K": 8.3, "conductivity_in_100_nm_grains_W_per_m_K": 6.0, "frequency_below_which_heat_is_carried_in_100_nm_grains_cm-1": {"50%": 81, "90%": 175}, "percent_of_heat_by_the_lowest_three_branches_in_100_nm_grains": 85, "lattice_thermal_diffusivity_mm2_per_s": 4.0, "isochoric_heat_capacity_MJ_per_m3_K": 2.07, "heat_carriers": {"median_free_path_nm": 28, "median_speed_km_per_s": 2.4, "median_lifetime_ps": 11, "percent_of_heat_capacity_that_carries_half_the_heat": 3.4}, "frequency_below_which_heat_is_carried_cm-1": {"50%": 71, "90%": 164}, "percent_of_heat_by_frequency_cm-1": {"0 to 40": 18, "40 to 60": 17, "60 to 80": 23, "80 to 100": 23, "100 to 120": 7, "120 to 140": 0, "140 to 160": 0, "160 to 180": 5, "180 to 200": 3, "over 200": 3}, "percent_of_heat_by_branch": {"1": 26, "2": 32, "3": 31, "4": 4, "5": 2, "6": 2, "7 to 9": 3}, "modes_that_carry_the_most_heat": [{"branch": 3, "at": "q = (1/17, 1/17, 1/17)", "equivalent_wavevectors": 8, "frequency_cm-1": 25, "speed_km_per_s": 4.5, "lifetime_ps": 77, "percent_of_heat": 4.0}, {"branch": 3, "at": "q = (3/17, 1/17, 1/17)", "equivalent_wavevectors": 24, "frequency_cm-1": 50, "speed_km_per_s": 4.7, "lifetime_ps": 20, "percent_of_heat": 2.4}, {"branch": 3, "at": "q = (2/17, 0, 0)", "equivalent_wavevectors": 6, "frequency_cm-1": 32, "speed_km_per_s": 5.0, "lifetime_ps": 44, "percent_of_heat": 1.9}, {"branch": 3, "at": "q = (2/17, 2/17, 0)", "equivalent_wavevectors": 12, "frequency_cm-1": 41, "speed_km_per_s": 4.5, "lifetime_ps": 26, "percent_of_heat": 1.5}, {"branch": 3, "at": "q = (5/17, 3/17, 1/17)", "equivalent_wavevectors": 48, "frequency_cm-1": 84, "speed_km_per_s": 3.9, "lifetime_ps": 10, "percent_of_heat": 1.5}, {"branch": 3, "at": "q = (3/17, 3/17, 1/17)", "equivalent_wavevectors": 24, "frequency_cm-1": 62, "speed_km_per_s": 4.1, "lifetime_ps": 17, "percent_of_heat": 1.4}, {"branch": 2, "at": "q = (5/17, 3/17, 1/17)", "equivalent_wavevectors": 48, "frequency_cm-1": 53, "speed_km_per_s": 3.0, "lifetime_ps": 16, "percent_of_heat": 1.4}, {"branch": 3, "at": "q = (4/17, 2/17, 0)", "equivalent_wavevectors": 24, "frequency_cm-1": 66, "speed_km_per_s": 4.4, "lifetime_ps": 14, "percent_of_heat": 1.4}], "heat_capacity_weighted_anharmonic_linewidth_percent_of_frequency": 1.1, "cubic_forces_at_classical_thermal_displacements_percent_of_harmonic": 18, "four_phonon_percent_of_heat_carrying_phonons_scattering": 8, "tunnelling_percent_of_conductivity": 1}, "structure": {"cell": {"a": 6.184}, "sites": [["Zr", "4a", 0, 0, 0], ["Co", "4c", 0.25, 0.25, 0.25], ["Bi", "4b", 0.5, 0.5, 0.5]], "relaxed_in": "r²SCAN", "starting_structure": "a calculated one from the Materials Project"}, "measured": ["The measured thermal conductivity of the lattice is about 9 W/(m K), at room temperature, by the laser flash method, on a hot-pressed polycrystal (Zhu et al., Nature Communications, 2018).", "Defects scatter too, so a real sample's value tends to lie below a perfect crystal's."], "ground_state": {"method": "r²SCAN", "program": "dft", "energy_above_hull_meV_per_atom": 0, "magnetic_order": "none"}, "notes_on_the_results": {"notes": ["The conductivity would be 9% higher without four-phonon scattering, and 1% lower in the relaxation-time approximation.", "Our own correction for the longest sound waves, which phono3py's mesh samples poorly, gives 5% of the conductivity.", "By the fitted force constants, the lowest optical mode at Γ is 176 cm⁻¹, with 46% of its kinetic energy on Zr, 41% on Bi and 13% on Co; and the lowest mode of the waves that double the cell, at X, is 75 cm⁻¹, moving the atoms mostly along the wavevector, with 71% of its kinetic energy on Bi and 29% on Zr.", "A separate calculation of its harmonic spectrum, by frozen waves, found no imaginary mode at its own wavevectors.", "The remaining notes are on the crystal's structure and ground state.", "Spin–orbit coupling narrows the gap in r²SCAN little, if at all. In our tests on such compounds of Pb, Bi or Po, that gap was typically 20 to 30% narrower than HSE06's, which may itself be too wide."]}, "run_times": {"this_property": ["Drawing of randomly displaced supercells: 1 s on 4 vCPUs (AMD EPYC).", "r²SCAN single point, 76 runs: from 12 s (18 atoms, 18 k-points) to 48 s (24 atoms, 24 k-points) on 4 vCPUs (AMD EPYC), summing to 38 min.", "r²SCAN single point, 6 runs (30 atoms): from 15 s (18 k-points) to 25 s (3×3×3 k-mesh) on 16 vCPUs (AMD EPYC), summing to 2.1 min.", "r²SCAN DFPT permittivity and Born charges with their ground state (3 atoms, 6×6×6 k-mesh, further k-points of its own for the field's response): 10 s on 4 vCPUs (AMD EPYC).", "phono3py and FourPhonon, phonon Boltzmann transport with three-phonon scattering and randomly sampled four-phonon processes, after a fit of force constants to given forces (3 atoms, 4,913 three-phonon q-points): 1.9 min on 16 vCPUs (AMD EPYC).", "Together these used 3.6 vCPU-hours."]}}